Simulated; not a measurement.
{"about": "The threshold displacement energy is the least kinetic energy that one atom of a crystal has to be given for a defect to be left behind. It decides which ions and electrons damage the crystal in plasma etching, ion implantation and electron microscopy, and it depends strongly on the direction of the kick.", "case": "N on a threefold axis, bonded to 3 Si, in Si3N4 (β-Si₃N₄ structure), kicked in one direction (about 3° off [−1 0 1 0], 50° from pointing at a bonded neighbour)", "series": ["Displacing N on a threefold axis, bonded to 3 Si, in Si3N4 (β-Si₃N₄ structure), as the kick's direction (indexed in hexagonal axes) changes", "Displacing an atom X on a threefold axis, bonded to 3 A, in crystals A3X4 of the β-Si₃N₄ structure, with the kick's direction fixed (about 3° off [−1 0 1 0], 50° from pointing at a bonded neighbour), as the crystal changes"], "method": "Born–Oppenheimer molecular dynamics in r²SCAN, in VASP (plane waves to 400 eV, the PAW files Si_GW, N_GW_new, the Γ point alone, no spin, and Gaussian smearing of 0.1 eV), in a cell of 182 atoms at the lattice constants of r²SCAN. One atom of the relaxed crystal is given the kick, and our own velocity Verlet integrator moves the atoms on VASP's forces. Friction on the half of the atoms that lie farthest from the kick stands in for the rest of the crystal. A trajectory ends once every atom is back on a site of its own element, though not necessarily its first one, or once the damage has stopped changing. What is left is then relaxed, and counts as damage if an atom is still out of place and the cell lies over 0.5 eV above the perfect one. The kick is raised in strides of 20%, or more while no atom gets far, and the first stride that leaves damage is halved. Where an atom first went over 1.8 bonds and came back, at under two thirds of the threshold, the kicks 9.5% on either side are tried too.", "limits": "The nuclei are classical and start at rest, with no thermal or zero-point motion, which would blur the threshold. The electrons stay in their lowest state without spin, so excited states and doping play no part. The cell as a whole is neutral, though a vacancy and an interstitial in it can take opposite charges. Damage counts as lasting if it's still there at the end, however small the barrier to its healing, so much of it may not survive at room temperature. A stronger kick doesn't always leave more damage, and a narrow window of damage can be missed between the kicks that were tried, or below them.", "tests_of_the_method": "The cell's size, the friction and the rules for ending a trajectory were tested without DFT, on 180 thresholds in eight classical models of Si, diamond, SiC, GaN, CdTe, quartz and MgO, against longer runs in cells of about 4,000 atoms with no friction, and with the damage relaxed in both. Of the thresholds for any damage, 60% were the same and 86% within 20%, but 8% differed by over a factor of 1.5, and those for a vacancy and an interstitial did about as well. In the same models a search in steps of 9.5% found a lower window of damage in a tenth of the cases, a median 30% lower. The PAW files' errors at short range are from two free atoms' energy in r²SCAN, in VASP at 400 eV, less that with all electrons, in PySCF. Of 24 relaxed vacancy–interstitial pairs that were drawn at random (in Al2O3, AlN, GaAs, Ge, MgO, Si3N4, SiC, SiGe, SiO2), and run for 0.5 ps at about 250 K, 24 lasted. ", "lab_check": "In crystals of this sort these thresholds haven't been checked against measurements. In oxides, the same method's least thresholds for O came out 60% and 72% under two measured ones.", "crystal_in_r²SCAN": {"name": "Si3N4 (β-Si₃N₄ structure)", "axes_in_which_directions_are_indexed_Å": {"a": [7.602, 0.0, 0.0], "b": [-3.801, 6.584, 0.0], "c": [0.0, 0.0, 2.905]}, "volume_per_atom_Å³": 10.39, "masses_Da": {"Si": 28.08, "N": 14.01}, "shortest_distance_between_the_supercell's_images_Å": 13.2, "the_struck_atom's_bonds_Å": {"Si": [1.73, 1.73, 1.73]}, "the_struck_atom's_Bader_charge": -2.31, "mean_Bader_charges": {"Si": 3.08, "N": -2.31}}, "direction": {"name": "about 3° off [−1 0 1 0], 50° from pointing at a bonded neighbour", "unit_vector": [-0.89, -0.456, 0.017], "atoms_near_its_line": [{"element": "Si", "ahead_Å": 0.59, "aside_Å": 1.62}, {"element": "Si", "ahead_Å": 1.11, "aside_Å": 1.33}, {"element": "N", "ahead_Å": 2.33, "aside_Å": 1.53}, {"element": "N", "ahead_Å": 4.36, "aside_Å": 1.54}, {"element": "N", "ahead_Å": 4.41, "aside_Å": 1.4}]}, "threshold_displacement_energy_in_r²SCAN": {"for_any_lasting_damage": {"eV": 13.7, "between_eV": [13.1, 14.3]}, "for_a_vacancy_and_an_interstitial": {"eV": 19.7, "between_eV": [18.8, 20.6]}, "about": "Each is the middle of the two kicks that it lies between. The second needs an empty site: one that is left over when as many sites as possible are each given an atom of their own, within 0.8 of their shortest bond, or 0.65 for an atom of another element that has a nearer site. The second is usually sought up to three times the first, or 153 eV. The first also counts switched bonds and swapped atoms, if they cost over 0.5 eV. Either counts damage among any of the crystal's elements, and not only the struck one."}, "kicks_tried_in_r²SCAN": [{"kick_eV": 11.9, "outcome": "no damage: the crystal healed", "farthest_move_of_the_struck_atom_Å": 1.64, "most_kinetic_energy_of_another_atom_eV": 1.4, "fs": 84, "steps": 40, "drift_in_energy_as_percent_of_the_kick": 1.0}, {"kick_eV": 13.1, "outcome": "no damage: the crystal healed", "farthest_move_of_the_struck_atom_Å": 2.11, "most_kinetic_energy_of_another_atom_eV": 2.0, "fs": 113, "steps": 59, "drift_in_energy_as_percent_of_the_kick": 1.0}, {"kick_eV": 14.3, "outcome": "damage with no empty site (atoms between sites or sharing one: 1 N)", "farthest_move_of_the_struck_atom_Å": 2.23, "most_kinetic_energy_of_another_atom_eV": 0.9, "stored_energy_eV": 6.24, "fs": 209, "steps": 72, "drift_in_energy_as_percent_of_the_kick": 1.3}, {"kick_eV": 17.2, "outcome": "no damage: the crystal healed", "farthest_move_of_the_struck_atom_Å": 2.53, "most_kinetic_energy_of_another_atom_eV": 3.1, "fs": 220, "steps": 91, "drift_in_energy_as_percent_of_the_kick": 1.2}, {"kick_eV": 18.8, "outcome": "damage with no empty site (atoms between sites or sharing one: 1 N and 1 Si)", "farthest_move_of_the_struck_atom_Å": 2.76, "most_kinetic_energy_of_another_atom_eV": 4.3, "stored_energy_eV": 6.24, "fs": 350, "steps": 135, "drift_in_energy_as_percent_of_the_kick": 1.1}, {"kick_eV": 20.6, "outcome": "damage (empty sites: 1 N; atoms between sites or sharing one: 2 N)", "farthest_move_of_the_struck_atom_Å": 2.8, "most_kinetic_energy_of_another_atom_eV": 5.5, "stored_energy_eV": 8.98, "fs": 247, "steps": 102, "drift_in_energy_as_percent_of_the_kick": 1.6}], "course_of_the_weakest_damaging_kick_in_r²SCAN": {"kick_eV": 14.3, "columns": ["fs", "the struck atom's distance from its site, Å", "its kinetic energy, eV", "the cell's potential energy, eV"], "rows": [[2.43, 0.34, 12.59, 1.73], [4.18, 0.55, 10.25, 3.99], [5.13, 0.66, 9.02, 5.08], [8.36, 0.98, 6.24, 7.02], [12.24, 1.29, 4.16, 8.43], [17.06, 1.61, 2.71, 9.5], [28.04, 2.12, 0.71, 10.89], [41.48, 2.21, 0.1, 12.34], [59.02, 2.21, 0.09, 12.0], [87.09, 1.91, 0.07, 10.79], [132.04, 1.28, 0.43, 9.39], [195.2, 1.42, 0.09, 9.37]], "highest_potential_energy": {"eV": 12.37, "as_percent_of_the_kick": 86, "fs": 45.0, "the_struck_atom's_distance_from_its_site_Å": 2.19}, "most_kinetic_energy_of_another_atom": {"element": "Si", "eV": 0.93, "fs": 10.9}, "closest_approaches_Å": {"N–N": 1.42, "N–Si": 1.44, "Si–Si": 2.26}, "error_of_the_PAW_files_for_two_free_atoms_that_close_as_percent_of_the_kick": {"N–N": 0.2, "N–Si": 0.2}}, "what_it_leaves_in_r²SCAN": {"kick_eV": 14.3, "the_struck_atom_ends": "between sites, 1.4 Å from its start", "empty_sites": [], "atoms_out_of_place": 1, "those_atoms": [{"atom": "the struck N (number 6)", "moved_Å": 1.35, "nearest_site": "N", "from_that_site_Å": 1.35, "neighbours_Å": [["N", 1.46], ["Si", 1.65], ["Si", 1.77]]}], "atoms_that_took_a_like_atom's_site": 0, "stored_energy_eV": 6.24, "stored_as_percent_of_the_kick": 44}, "what_the_weakest_kick_that_empties_a_site_leaves_in_r²SCAN": {"kick_eV": 20.6, "the_struck_atom_ends": "between sites, 1.6 Å from its start", "empty_sites": [{"element": "N", "from_the_struck_atom's_site_Å": 0.0}], "atoms_out_of_place": 2, "those_atoms": [{"atom": "the struck N (number 6)", "moved_Å": 1.63, "nearest_site": "N", "from_that_site_Å": 1.37, "from_the_nearest_empty_site_or_its_periodic_image_Å": 1.63, "neighbours_Å": [["Si", 1.72], ["Si", 1.78], ["Si", 1.79]]}, {"atom": "another N (number 137)", "moved_Å": 1.22, "nearest_site": "N", "from_that_site_Å": 1.22, "from_the_nearest_empty_site_or_its_periodic_image_Å": 3.91, "neighbours_Å": [["N", 1.55], ["Si", 1.68], ["Si", 1.87]]}], "atoms_that_took_a_like_atom's_site": 0, "stored_energy_eV": 8.98, "stored_as_percent_of_the_kick": 44}, "energies_by_method": {"about": "Single points in VASP, without spin, on the r²SCAN structures from the kick of 14.3 eV, each less the perfect cell's energy in the same method. They show how far the methods agree on the energies behind the threshold, and aren't thresholds themselves.", "potential_energy_of_its_highest_frame": {"r²SCAN": {"eV": 12.37}, "PBEsol": {"eV": 11.42, "percent_over_r²SCAN": -7.6}, "RPBE": {"eV": 11.52, "percent_over_r²SCAN": -6.8}, "HSE06": {"eV": 12.44, "percent_over_r²SCAN": 0.6}, "with_other_settings": {"r²SCAN on four k-points": {"eV": 12.38, "percent_over_r²SCAN": 0.1}, "r²SCAN at 900 eV, with the PAW files Si_GW, N_h_GW": {"eV": 12.38, "percent_over_r²SCAN": 0.1}}, "the_methods_agree_on_its_sign": true}, "energy_stored_in_the_relaxed_damage": {"r²SCAN": {"eV": 6.24}, "PBEsol": {"eV": 5.69, "percent_over_r²SCAN": -8.8}, "RPBE": {"eV": 5.84, "percent_over_r²SCAN": -6.4}, "HSE06": {"eV": 6.08, "percent_over_r²SCAN": -2.4}, "with_other_settings": {"r²SCAN on four k-points": {"eV": 6.24, "percent_over_r²SCAN": 0.1}, "r²SCAN at 900 eV, with the PAW files Si_GW, N_h_GW": {"eV": 6.25, "percent_over_r²SCAN": 0.3}}, "the_methods_agree_on_its_sign": true}, "spin": "In r²SCAN, a start from parallel moments on the atoms around the damage finds no lower state with spin."}, "projectiles_from_r²SCAN's_threshold_for_any_damage": {"about": "The least energy with which each could hand a free atom of this element 13.7 eV, in one head-on collision. These aren't a real ion's thresholds: it loses energy on its way in and pushes on several atoms at once, but in a compound can hand on more by way of another element's atom.", "ions_eV": {"H": 54.7, "He": 19.8, "B": 13.9, "F": 14.0, "Ar": 17.8, "As": 25.8, "Xe": 39.3}, "electron_keV": 81.0}, "further_tests": ["In one r²SCAN trajectory at about 260 K, the relaxed damage from the kick of 22.6 eV was still there after 0.5 ps."], "doubts": ["Some of these results are doubtful; see the notes after them."], "structures": {"about": "Lengths are in Å, positions are Cartesian, and atoms are counted from 0.", "primitive_cell": {"symbols": ["Si", "Si", "Si", "Si", "Si", "Si", "N", "N", "N", "N", "N", "N", "N", "N"], "cell": [[7.6021, 0.0, 0.0], [-3.8011, 6.5836, 0.0], [0.0, 0.0, 2.9051]], "positions": [[-1.592, 5.0628, 2.1788], [5.3931, 1.5208, 0.7263], [3.5885, 3.9102, 0.7263], [0.2125, 2.6735, 2.1788], [1.3795, 5.431, 2.1788], [2.4215, 1.1527, 0.7263], [0.0, 4.3891, 2.1788], [3.8011, 2.1945, 0.7263], [2.3935, 0.2036, 2.1788], [1.4075, 6.38, 0.7263], [-2.428, 4.6126, 0.7263], [6.229, 1.9711, 2.1788], [2.7806, 4.409, 2.1788], [1.0204, 2.1746, 0.7263]]}, "struck_atom_of_the_primitive_cell": 6, "supercell_in_primitive_vectors": [[2, 1, 0], [1, -1, 1], [1, 0, -4]], "struck_atom_of_the_supercell": {"number": 6, "starts_at": [0.0, 4.389, 2.179]}, "supercell_after_the_kick_of_14.3_eV": {"symbols": ["Si", "Si", "Si", "Si", "Si", "Si", "N", "N", "N", "N", "N", "N", "N", "N", "Si", "Si", "Si", "Si", "Si", "Si", "N", "N", "N", "N", "N", "N", "N", "N", "Si", "Si", "Si", "Si", "Si", "Si", "N", "N", "N", "N", "N", "N", "N", "N", "Si", "Si", "Si", "Si", "Si", "Si", "N", "N", "N", "N", "N", "N", "N", "N", "Si", "Si", "Si", "Si", "Si", "Si", "N", "N", "N", "N", "N", "N", "N", "N", "Si", "Si", "Si", "Si", "Si", "Si", "N", "N", "N", "N", "N", "N", "N", "N", "Si", "Si", "Si", "Si", "Si", "Si", "N", "N", "N", "N", "N", "N", "N", "N", "Si", "Si", "Si", "Si", "Si", "Si", "N", "N", "N", "N", "N", "N", "N", "N", "Si", "Si", "Si", "Si", "Si", "Si", "N", "N", "N", "N", "N", "N", "N", "N", "Si", "Si", "Si", "Si", "Si", "Si", "N", "N", "N", "N", "N", "N", "N", "N", "Si", "Si", "Si", "Si", "Si", "Si", "N", "N", "N", "N", "N", "N", "N", "N", "Si", "Si", "Si", "Si", "Si", "Si", "N", "N", "N", "N", "N", "N", "N", "N", "Si", "Si", "Si", "Si", "Si", "Si", "N", "N", "N", "N", "N", "N", "N", "N"], "cell": [[11.4032, 6.5836, 0.0], [11.4032, -6.5836, 2.9051], [7.6021, 0.0, -11.6204]], "positions": [[-1.83, 4.93, 2.18], [5.44, 1.51, 0.72], [3.68, 3.91, 0.71], [0.71, 3.22, 2.18], [1.53, 5.41, 2.18], [2.46, 1.18, 0.73], [-0.93, 3.4, 2.18], [3.86, 2.19, 0.73], [2.41, 0.22, 2.18], [1.46, 6.37, 0.74], [-2.62, 4.72, 0.66], [6.28, 1.94, 2.18], [3.01, 4.48, 2.18], [1.14, 2.29, 0.74], [5.96, 5.07, -6.54], [13.04, 1.5, -7.99], [11.28, 3.91, -7.96], [7.81, 2.7, -6.6], [8.99, 5.43, -6.55], [10.06, 1.18, -7.99], [7.58, 4.41, -6.62], [11.46, 2.19, -7.99], [9.97, 0.22, -6.55], [9.06, 6.37, -7.99], [4.98, 4.72, -7.93], [13.86, 1.95, -6.53], [10.42, 4.42, -6.54], [8.74, 2.3, -8.01], [6.01, 5.07, -3.64], [13.0, 1.51, -5.08], [11.2, 3.91, -5.08], [7.81, 2.68, -3.65], [8.99, 5.43, -3.63], [10.01, 1.17, -5.1], [7.6, 4.4, -3.66], [11.41, 2.19, -5.09], [9.98, 0.21, -3.65], [9.02, 6.37, -5.09], [5.15, 4.62, -5.08], [13.84, 1.96, -3.63], [10.39, 4.41, -3.63], [8.61, 2.2, -5.12], [6.05, 5.06, -0.75], [13.0, 1.52, -2.18], [11.2, 3.91, -2.18], [7.84, 2.68, -0.74], [9.01, 5.44, -0.73], [10.02, 1.16, -2.19], [7.64, 4.4, -0.75], [11.41, 2.2, -2.19], [9.99, 0.21, -0.74], [9.03, 6.39, -2.18], [5.19, 4.6, -2.18], [13.83, 1.96, -0.73], [10.4, 4.41, -0.73], [8.63, 2.19, -2.2], [6.05, 5.05, 2.18], [13.0, 1.51, 0.73], [11.2, 3.91, 0.72], [7.85, 2.66, 2.18], [9.0, 5.43, 2.18], [10.04, 1.15, 0.71], [7.64, 4.38, 2.19], [11.41, 2.19, 0.72], [10.01, 0.2, 2.16], [9.02, 6.4, 0.73], [5.26, 4.59, 0.71], [13.82, 1.97, 2.18], [10.39, 4.4, 2.18], [8.64, 2.18, 0.72], [13.65, 5.05, -6.51], [20.61, 1.51, -7.99], [18.79, 3.88, -7.99], [15.44, 2.66, -6.53], [16.61, 5.43, -6.54], [17.65, 1.09, -7.98], [15.24, 4.38, -6.52], [19.01, 2.16, -7.98], [17.65, 0.06, -6.54], [16.63, 6.39, -8.0], [12.86, 4.58, -7.96], [21.42, 1.98, -6.53], [17.99, 4.39, -6.55], [16.25, 2.13, -7.97], [13.62, 5.06, -3.62], [20.6, 1.51, -5.08], [18.78, 3.88, -5.09], [15.43, 2.66, -3.64], [16.59, 5.43, -3.64], [17.64, 1.09, -5.09], [15.21, 4.38, -3.64], [19.0, 2.16, -5.1], [17.61, 0.2, -3.62], [16.63, 6.38, -5.09], [12.8, 4.6, -5.07], [21.42, 1.97, -3.63], [17.98, 4.39, -3.64], [16.24, 2.13, -5.09], [13.61, 5.08, -0.72], [20.59, 1.51, -2.18], [18.79, 3.9, -2.19], [15.41, 2.68, -0.73], [16.58, 5.43, -0.74], [17.62, 1.16, -2.18], [15.2, 4.39, -0.73], [19.01, 2.19, -2.18], [17.59, 0.21, -0.72], [16.62, 6.38, -2.19], [12.78, 4.62, -2.17], [21.43, 1.97, -0.73], [17.97, 4.4, -0.74], [16.22, 2.17, -2.18], [13.6, 5.08, 2.18], [20.6, 1.53, 0.73], [18.77, 3.9, 0.71], [15.4, 2.68, 2.18], [16.55, 5.43, 2.16], [17.62, 1.16, 0.73], [15.18, 4.39, 2.18], [19.0, 2.19, 0.72], [17.58, 0.2, 2.17], [16.61, 6.38, 0.71], [12.77, 4.63, 0.73], [21.43, 1.99, 2.19], [17.91, 4.37, 2.13], [16.22, 2.18, 0.73], [21.18, 5.07, -6.54], [28.13, 1.54, -8.01], [26.29, 3.89, -8.02], [23.0, 2.68, -6.53], [24.15, 5.43, -6.54], [25.18, 1.14, -7.99], [22.77, 4.4, -6.53], [26.54, 2.19, -8.04], [25.18, 0.2, -6.53], [24.22, 6.37, -8.0], [20.36, 4.61, -7.99], [28.83, 2.09, -6.53], [25.51, 4.35, -6.53], [23.79, 2.17, -7.98], [21.19, 5.07, -3.64], [28.13, 1.54, -5.06], [26.28, 3.89, -5.05], [23.0, 2.68, -3.62], [24.15, 5.43, -3.61], [25.18, 1.14, -5.07], [22.77, 4.39, -3.62], [26.53, 2.19, -5.02], [25.18, 0.19, -3.61], [24.2, 6.37, -5.08], [20.35, 4.62, -5.09], [29.03, 1.99, -3.65], [25.5, 4.37, -3.59], [23.79, 2.17, -5.08], [21.2, 5.07, -0.73], [28.21, 1.53, -2.18], [26.37, 3.9, -2.16], [23.01, 2.68, -0.71], [24.18, 5.43, -0.71], [25.22, 1.15, -2.17], [22.79, 4.39, -0.7], [26.61, 2.19, -2.17], [25.19, 0.21, -0.71], [24.19, 6.38, -2.16], [20.36, 4.62, -2.18], [29.04, 1.97, -0.73], [25.58, 4.41, -0.71], [23.82, 2.17, -2.16], [21.17, 5.08, 2.18], [28.21, 1.52, 0.72], [26.4, 3.91, 0.73], [23.02, 2.69, 2.24], [24.2, 5.43, 2.2], [25.22, 1.17, 0.74], [22.78, 4.41, 2.27], [26.61, 2.2, 0.74], [25.19, 0.22, 2.19], [24.21, 6.37, 0.74], [20.36, 4.62, 0.72], [29.06, 1.96, 2.17], [25.62, 4.42, 2.19], [23.81, 2.2, 0.76]]}}, "notes_on_the_results": {"doubts": ["At 14.3 eV a site would count as empty if an atom could fill one only from 0.05 bonds nearer, so the threshold for a vacancy may rest on our rule for an empty site.", "At 18.8 eV a site would count as empty if an atom could fill one only from 0.05 bonds nearer, so the threshold for a vacancy may rest on our rule for an empty site.", "The damage at 14.3 eV lies in a narrow window, since the next stronger kick that was tried, 17.2 eV, left none."]}, "run_times": ["r²SCAN relaxation of the crystal's own cell in VASP (14 atoms): 129 s on 16 vCPUs (Intel Xeon).", "r²SCAN relaxation in VASP (182 atoms): 429 s on 32 vCPUs (AMD EPYC).", "a leg of a r²SCAN trajectory in VASP, 12 runs (182 atoms): 375 to 3,727 s each on 32 vCPUs (AMD EPYC, Intel Xeon).", "r²SCAN relaxation after a trajectory, in VASP, 3 runs (182 atoms): 364 to 947 s each on 32 vCPUs (AMD EPYC, Intel Xeon).", "single points in VASP (r²SCAN, PBEsol, RPBE), 3 runs (182 atoms): 200 to 2,126 s each on 32 vCPUs (AMD EPYC).", "single point in VASP (r²SCAN), 7 runs (182 atoms): 241 to 779 s each on 32 vCPUs (AMD EPYC, Intel Xeon).", "single points in VASP (r²SCAN, HSE06), 3 runs (182 atoms): 1,176 to 1,447 s each on 32 vCPUs (AMD EPYC, Intel Xeon).", "r²SCAN single point in VASP, with Bader's charges by critic2 (182 atoms): 214 s on 32 vCPUs (AMD EPYC)."]}